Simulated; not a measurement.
{"material": "amorphous Al₂Mg₂O₅ on InSb", "family": "amorphous insulators on silicon, germanium and other cubic channels", "design": {"channel": "InSb", "host": "Mg", "guest": "Al", "share": 0.5, "nitrogen": 0}, "what": "one periodic stack of amorphous Al₂Mg₂O₅ and InSb(001), with two interfaces", "formula": "Al50In48Mg50O137Sb40", "method": "A stack is periodic, with two abrupt interfaces on InSb(001), and has no native oxide, interlayer, hydrogen or fixed charge. Both of the channel's faces end in In. The insulator has just enough extra anions to take the electrons of the faces' cut bonds. The insulator was melted and quenched between the faces by the learned potential PET-MAD, with every mass set to 25 u, under restraints that keep the channel whole, its back bonds free of anions, the anions apart and the film unpolarised. Then r²SCAN relaxed it for up to about eight steps at one k-point, with the channel's inner planes held, and lined up the two sides by the potentials at their atoms. The insulator's edges are medians over 6 cells of the glass alone, which PET-MAD quenched and r²SCAN relaxed. They are from PBE0 with 1/ε∞ of exact exchange, in one snapshot of PET-MAD's zero-point and 300 K vibrations. The channel's edges are HSE06's at r²SCAN's lattice, with the valence edge raised as spin–orbit coupling raises r²SCAN's. The code is our DFT code, but for the channel's lattice and spin–orbit shift and the glass's ε∞, which are VASP's.", "check_against_measurements": {"summary": "This method failed its check, against internal photoemission from one group on 12 channels and photoemission from seven groups on silicon. Between channels, a change in the insulator's conduction edge over the channel's valence edge was 0.68 eV off (root mean square), where 0.5 was allowed and predicting no change gives 0.70. A change of insulator was 0.69 eV off for electrons, against 0.64, and 0.87 for holes, against 0.92. Without silica, both were about twice as far off as predicting no change. Against internal photoemission, the conduction edges of insulators other than silica lay 0.5 eV too low on silicon, on average, and 0.5 eV too high on germanium. Barriers for holes were 0.7 eV too high on average, and Al₂O₃'s and HfO₂'s on silicon 0.9 to 2.3 eV too high. Nine of the alloy channels weren't compared, SiGe among them. The channel's gap, which the barrier for electrons subtracts, is unchecked, as are the density, the permittivity and the bonds.", "properties": {}}, "caveats": ["The potential feels no long-range field, and it sets where the ions near the interface end up, and so the interface's dipole. Melting eight pairs again in r²SCAN moved their mean barriers by up to 0.7 eV, and the standard errors leave that out.", "A stack has a gap if r²SCAN gives it over 0.3 eV at its one k-point. The others are averaged in, and the mean is unsound if they are the majority.", "By our own rule, a cell is partly crystallised if its cations' strongest Bragg peak is over half a perfect crystal's. Glassy ones have 0.15 to 0.4 of it, and some lie between.", "The hybrid's gaps of these glasses can miss those of real films by about 2 eV either way. Silica's is 9.9 eV against a measured 8.9 (Afanas'ev and Stesmans, 2000)."], "caution": "Some of these results are doubtful; see the notes after them.", "against_photoemission": "This very pair wasn't compared. In the check's Al₂O₃ on InSb, the insulator's conduction edge over the channel's valence edge is 0.12 eV above one group's measured value, and the barrier for holes is 0.94 eV above what follows from that group's gap of the insulator. This design may miss by another amount.", "this_stack": {"electron_barrier_ev": 3.252, "hole_barrier_ev": 3.325, "r2scan_gap_at_one_k_point_ev": 0.913}, "mean_of_all_stacks": {"electron_barrier_ev": 3.139, "hole_barrier_ev": 3.437, "percent_with_a_gap": 90.0}, "partly_crystallised": false, "strongest_bragg_peak_of_the_cations": 0.159, "mean_atom_of_the_channel_faces": {"bonds_to_insulator_anions": 2.188, "bonds_to_insulator_cations": 0.5, "bonds_along_the_face": 0.0, "share_with_under_four_bonds": 0.062}, "largest_force_left_ev_angstrom": 0.138, "quench_ps": 13.8, "structure_from_learned_potential": {"lattice_angstrom": [[13.113, 0.0, 0.0], [0.0, 13.113, 0.0], [0.0, 0.0, 34.908]], "sites_fractional": [["In", 0.0399, 0.0188, 0.4734], ["In", 0.2596, 0.2852, 0.467], ["In", 0.9489, 0.5121, 0.4617], ["In", 0.2797, 0.7754, 0.496], ["In", 0.5384, 0.0383, 0.4597], ["In", 0.7445, 0.2649, 0.4695], ["In", 0.482, 0.4781, 0.4535], ["In", 0.7665, 0.7899, 0.4791], ["Sb", 0.1113, 0.3929, 0.4253], ["Sb", 0.3683, 0.1323, 0.4224], ["Sb", 0.1513, 0.8758, 0.4293], ["Sb", 0.3629, 0.6422, 0.429], ["Sb", 0.6371, 0.3779, 0.4138], ["Sb", 0.8799, 0.1234, 0.4289], ["Sb", 0.6377, 0.8809, 0.422], ["Sb", 0.8646, 0.6623, 0.4177], ["In", 0.9997, 0.2493, 0.3781], ["In", 0.2525, 0.9998, 0.3753], ["In", 0.0166, 0.764, 0.3764], ["In", 0.249, 0.5072, 0.3773], ["In", 0.4992, 0.2496, 0.3748], ["In", 0.7607, 0.0082, 0.3754], ["In", 0.4991, 0.7497, 0.3774], ["In", 0.7612, 0.5144, 0.3733], ["Sb", 0.125, 0.125, 0.3287], ["Sb", 0.375, 0.375, 0.3287], ["Sb", 0.125, 0.625, 0.3287], ["Sb", 0.375, 0.875, 0.3287], ["Sb", 0.625, 0.125, 0.3287], ["Sb", 0.875, 0.375, 0.3287], ["Sb", 0.625, 0.625, 0.3287], ["Sb", 0.875, 0.875, 0.3287], ["In", 0.0, 0.0, 0.2817], ["In", 0.25, 0.25, 0.2817], ["In", 0.0, 0.5, 0.2817], ["In", 0.25, 0.75, 0.2817], ["In", 0.5, 0.0, 0.2817], ["In", 0.75, 0.25, 0.2817], ["In", 0.5, 0.5, 0.2817], ["In", 0.75, 0.75, 0.2817], ["Sb", 0.125, 0.375, 0.2348], ["Sb", 0.375, 0.125, 0.2348], ["Sb", 0.125, 0.875, 0.2348], ["Sb", 0.375, 0.625, 0.2348], ["Sb", 0.625, 0.375, 0.2348], ["Sb", 0.875, 0.125, 0.2348], ["Sb", 0.625, 0.875, 0.2348], ["Sb", 0.875, 0.625, 0.2348], ["In", 0.0, 0.25, 0.1878], ["In", 0.25, 0.0, 0.1878], ["In", 0.0, 0.75, 0.1878], ["In", 0.25, 0.5, 0.1878], ["In", 0.5, 0.25, 0.1878], ["In", 0.75, 0.0, 0.1878], ["In", 0.5, 0.75, 0.1878], ["In", 0.75, 0.5, 0.1878], ["Sb", 0.125, 0.125, 0.1409], ["Sb", 0.375, 0.375, 0.1409], ["Sb", 0.125, 0.625, 0.1409], ["Sb", 0.375, 0.875, 0.1409], ["Sb", 0.625, 0.125, 0.1409], ["Sb", 0.875, 0.375, 0.1409], ["Sb", 0.625, 0.625, 0.1409], ["Sb", 0.875, 0.875, 0.1409], ["In", 0.9894, 0.0115, 0.0925], ["In", 0.2464, 0.2536, 0.0961], ["In", 0.0036, 0.4996, 0.0962], ["In", 0.2524, 0.7522, 0.0929], ["In", 0.5063, 0.9971, 0.0934], ["In", 0.7485, 0.2484, 0.0934], ["In", 0.4969, 0.5014, 0.0937], ["In", 0.7457, 0.7604, 0.0947], ["Sb", 0.1213, 0.3739, 0.0495], ["Sb", 0.3845, 0.1413, 0.0515], ["Sb", 0.1459, 0.9082, 0.0456], ["Sb", 0.3595, 0.6111, 0.0472], ["Sb", 0.6199, 0.3749, 0.0463], ["Sb", 0.8434, 0.1081, 0.0442], ["Sb", 0.6301, 0.8794, 0.0426], ["Sb", 0.8888, 0.6419, 0.0519], ["In", 0.9613, 0.2621, 0.0135], ["In", 0.2694, 0.0456, 0.9959], ["In", 0.0154, 0.7754, 0.0093], ["In", 0.2525, 0.467, 0.9947], ["In", 0.4628, 0.284, 0.9979], ["In", 0.7079, 0.9962, 0.9767], ["In", 0.5147, 0.7155, 0.0108], ["In", 0.7716, 0.4969, 0.0137], ["O", 0.5478, 0.7435, 0.7579], ["Mg", 0.8644, 0.7152, 0.7748], ["Al", 0.1106, 0.4745, 0.9322], ["Mg", 0.9784, 0.235, 0.5396], ["O", 0.2017, 0.4651, 0.5511], ["O", 0.8677, 0.2396, 0.705], ["Al", 0.7908, 0.9296, 0.905], ["Al", 0.8457, 0.3555, 0.861], ["O", 0.4145, 0.353, 0.7549], ["O", 0.9828, 0.3875, 0.5344], ["Al", 0.4741, 0.1418, 0.8415], ["O", 0.0669, 0.7077, 0.8194], ["O", 0.9642, 0.6429, 0.5827], ["Mg", 0.2244, 0.9171, 0.5844], ["Mg", 0.0584, 0.7529, 0.7008], ["Mg", 0.3092, 0.3155, 0.8055], ["O", 0.6024, 0.4636, 0.9273], ["Mg", 0.4393, 0.8411, 0.7343], ["Al", 0.7528, 0.5154, 0.7607], ["Mg", 0.0144, 0.5309, 0.8485], ["O", 0.5283, 0.599, 0.6943], ["O", 0.5947, 0.1869, 0.4799], ["Mg", 0.616, 0.1383, 0.6252], ["O", 0.4266, 0.6158, 0.9091], ["O", 0.0592, 0.9081, 0.5157], ["O", 0.2874, 0.8204, 0.9207], ["O", 0.8091, 0.2523, 0.8291], ["O", 0.214, 0.4247, 0.6391], ["O", 0.4316, 0.4434, 0.6506], ["O", 0.5366, 0.9512, 0.7364], ["O", 0.5856, 0.3001, 0.7039], ["O", 0.9005, 0.1595, 0.5795], ["Mg", 0.688, 0.4758, 0.5912], ["Mg", 0.6883, 0.5327, 0.5131], ["Al", 0.8122, 0.7043, 0.6954], ["Al", 0.3193, 0.9428, 0.8109], ["Al", 0.8328, 0.0505, 0.6005], ["O", 0.7926, 0.7814, 0.7336], ["Al", 0.5251, 0.3218, 0.5741], ["O", 0.948, 0.3141, 0.6343], ["Al", 0.5243, 0.2765, 0.7469], ["O", 0.6686, 0.4561, 0.6437], ["O", 0.9007, 0.7762, 0.5245], ["O", 0.0643, 0.9992, 0.9103], ["O", 0.1445, 0.3658, 0.9579], ["Mg", 0.9454, 0.7657, 0.8512], ["O", 0.7347, 0.9731, 0.8623], ["Mg", 0.4269, 0.7599, 0.5937], ["Al", 0.397, 0.8768, 0.9383], ["O", 0.4075, 0.2594, 0.8448], ["O", 0.537, 0.4471, 0.8543], ["Mg", 0.5816, 0.9463, 0.8772], ["O", 0.0678, 0.5143, 0.6745], ["Mg", 0.5042, 0.4459, 0.7923], ["O", 0.5022, 0.9843, 0.5126], ["Mg", 0.7273, 0.2899, 0.718], ["Al", 0.5991, 0.9856, 0.6938], ["Al", 0.2948, 0.7712, 0.6601], ["O", 0.6546, 0.3446, 0.5646], ["O", 0.7888, 0.3898, 0.7546], ["Al", 0.3295, 0.3591, 0.6407], ["O", 0.9718, 0.38, 0.8506], ["O", 0.7454, 0.6663, 0.5156], ["Mg", 0.0247, 0.1843, 0.6165], ["O", 0.4805, 0.1514, 0.7431], ["Al", 0.414, 0.3887, 0.862], ["O", 0.0618, 0.5057, 0.7947], ["O", 0.3169, 0.2892, 0.5967], ["O", 0.4668, 0.2223, 0.546], ["Al", 0.12, 0.1034, 0.8769], ["O", 0.4596, 0.6821, 0.8325], ["Mg", 0.5803, 0.775, 0.931], ["O", 0.7951, 0.5427, 0.95], ["O", 0.1161, 0.2469, 0.5762], ["O", 0.9831, 0.5051, 0.9375], ["O", 0.8066, 0.5108, 0.5558], ["Mg", 0.2341, 0.1502, 0.6693], ["Mg", 0.4157, 0.9837, 0.633], ["O", 0.8473, 0.9931, 0.9456], ["O", 0.4786, 0.8507, 0.8968], ["O", 0.3828, 0.6331, 0.5576], ["O", 0.5669, 0.8265, 0.5888], ["Al", 0.7345, 0.8974, 0.8202], ["O", 0.6033, 0.8577, 0.8265], ["O", 0.7141, 0.0531, 0.704], ["O", 0.9345, 0.7005, 0.6715], ["O", 0.8405, 0.3324, 0.9118], ["O", 0.0255, 0.3043, 0.757], ["Mg", 0.8779, 0.2748, 0.7657], ["O", 0.3409, 0.1128, 0.633], ["Al", 0.1726, 0.141, 0.5475], ["O", 0.53, 0.0549, 0.6607], ["Mg", 0.4535, 0.4875, 0.9385], ["Mg", 0.0509, 0.7536, 0.5299], ["Al", 0.0983, 0.3413, 0.8626], ["O", 0.1132, 0.2341, 0.8946], ["Al", 0.4897, 0.5481, 0.55], ["O", 0.7141, 0.9652, 0.7764], ["Mg", 0.2298, 0.9428, 0.7245], ["O", 0.7032, 0.0788, 0.5819], ["O", 0.4128, 0.0489, 0.8122], ["O", 0.294, 0.5621, 0.6905], ["Al", 0.9128, 0.1324, 0.8344], ["Al", 0.5066, 0.7845, 0.8059], ["O", 0.3591, 0.4533, 0.8226], ["Mg", 0.8608, 0.6816, 0.6219], ["O", 0.7471, 0.4464, 0.8607], ["O", 0.4702, 0.0338, 0.5835], ["O", 0.131, 0.4635, 0.8823], ["Al", 0.2208, 0.3347, 0.5642], ["Al", 0.8274, 0.8543, 0.5553], ["Al", 0.82, 0.0151, 0.6761], ["O", 0.8871, 0.129, 0.8837], ["Mg", 0.5598, 0.0437, 0.7777], ["O", 0.8345, 0.8083, 0.8167], ["Mg", 0.3721, 0.7426, 0.8819], ["O", 0.092, 0.8341, 0.5834], ["O", 0.6713, 0.1239, 0.9425], ["O", 0.8187, 0.2726, 0.5229], ["Al", 0.5646, 0.1749, 0.9188], ["Mg", 0.2116, 0.9208, 0.8932], ["O", 0.736, 0.6896, 0.6549], ["O", 0.323, 0.8642, 0.6224], ["O", 0.8687, 0.3809, 0.991], ["Al", 0.1867, 0.5556, 0.6545], ["O", 0.7815, 0.9493, 0.6352], ["Mg", 0.7683, 0.1974, 0.9075], ["Mg", 0.7765, 0.596, 0.8512], ["Al", 0.3971, 0.9936, 0.5426], ["O", 0.358, 0.4194, 0.9041], ["Mg", 0.0768, 0.3707, 0.6523], ["O", 0.26, 0.2216, 0.7639], ["O", 0.0151, 0.1916, 0.9635], ["O", 0.8899, 0.0947, 0.7871], ["O", 0.7164, 0.8812, 0.5286], ["O", 0.0735, 0.1355, 0.511], ["O", 0.2343, 0.1614, 0.957], ["O", 0.5424, 0.5354, 0.5027], ["Mg", 0.9238, 0.6421, 0.9282], ["Al", 0.789, 0.0604, 0.7531], ["O", 0.8919, 0.8512, 0.8928], ["O", 0.7322, 0.2317, 0.635], ["O", 0.6055, 0.5918, 0.5698], ["O", 0.1664, 0.7165, 0.663], ["O", 0.4986, 0.0884, 0.8875], ["O", 0.0867, 0.8882, 0.7193], ["Al", 0.11, 0.3885, 0.7783], ["O", 0.3196, 0.8314, 0.7037], ["Mg", 0.6819, 0.8256, 0.6328], ["O", 0.51, 0.2482, 0.6171], ["O", 0.9892, 0.7714, 0.9521], ["O", 0.9027, 0.9547, 0.5725], ["O", 0.3076, 0.0612, 0.7055], ["Al", 0.0909, 0.6295, 0.7794], ["Mg", 0.9533, 0.0876, 0.9319], ["Al", 0.1318, 0.2386, 0.9462], ["Al", 0.2868, 0.5435, 0.7402], ["Al", 0.0348, 0.9459, 0.5633], ["Mg", 0.667, 0.5691, 0.6751], ["O", 0.0034, 0.6654, 0.7437], ["O", 0.0751, 0.098, 0.736], ["O", 0.2217, 0.628, 0.77], ["O", 0.2216, 0.4203, 0.7464], ["Mg", 0.9557, 0.5628, 0.7039], ["O", 0.0878, 0.8107, 0.8823], ["O", 0.2416, 0.2559, 0.5233], ["Mg", 0.5305, 0.598, 0.8697], ["O", 0.8845, 0.9921, 0.72], ["O", 0.1878, 0.6052, 0.6051], ["Mg", 0.6052, 0.967, 0.5587], ["Mg", 0.655, 0.7301, 0.5594], ["Mg", 0.7554, 0.2281, 0.5737], ["O", 0.4003, 0.853, 0.7887], ["Mg", 0.2827, 0.5512, 0.8983], ["O", 0.6751, 0.8925, 0.9282], ["Al", 0.0084, 0.8688, 0.9156], ["O", 0.8055, 0.4475, 0.4832], ["Al", 0.872, 0.6395, 0.5405], ["Al", 0.0109, 0.9882, 0.7315], ["Mg", 0.053, 0.5104, 0.5501], ["Al", 0.4871, 0.2462, 0.4986], ["O", 0.6156, 0.658, 0.9682], ["Mg", 0.0201, 0.2168, 0.7107], ["Al", 0.391, 0.1655, 0.5894], ["O", 0.3011, 0.0854, 0.5535], ["Mg", 0.1395, 0.1366, 0.784], ["O", 0.6655, 0.6431, 0.8899], ["O", 0.255, 0.6554, 0.8578], ["Mg", 0.5637, 0.36, 0.6546], ["O", 0.9147, 0.6268, 0.8726], ["O", 0.1865, 0.6793, 0.5291], ["O", 0.8091, 0.5901, 0.7965], ["O", 0.6165, 0.5318, 0.7646], ["O", 0.1067, 0.2211, 0.6652], ["Mg", 0.3459, 0.0989, 0.7589], ["O", 0.896, 0.1008, 0.648], ["O", 0.4784, 0.8204, 0.9708], ["O", 0.3261, 0.8762, 0.5412], ["O", 0.2051, 0.5575, 0.9483], ["O", 0.0523, 0.1202, 0.8334], ["Al", 0.6361, 0.3996, 0.8841], ["O", 0.7993, 0.5748, 0.7145], ["Al", 0.6707, 0.578, 0.9345], ["O", 0.635, 0.2664, 0.8907], ["O", 0.9794, 0.5952, 0.5116], ["O", 0.3882, 0.6825, 0.6415], ["O", 0.4607, 0.2171, 0.9447], ["O", 0.7815, 0.7652, 0.588], ["O", 0.2364, 0.0032, 0.7784], ["Mg", 0.3478, 0.1208, 0.9192], ["O", 0.2513, 0.8619, 0.8421], ["O", 0.6265, 0.8602, 0.6824], ["O", 0.1629, 0.3246, 0.8193], ["O", 0.4096, 0.5681, 0.7606], ["O", 0.7309, 0.1848, 0.7608], ["O", 0.403, 0.4262, 0.9863], ["Al", 0.8748, 0.4281, 0.9443], ["Al", 0.8545, 0.237, 0.654], ["Al", 0.1692, 0.7549, 0.8484], ["Al", 0.3022, 0.3155, 0.7311], ["Al", 0.6821, 0.2308, 0.8046], ["Al", 0.419, 0.5701, 0.6667], ["O", 0.5974, 0.1356, 0.8207], ["Mg", 0.66, 0.8438, 0.7389], ["O", 0.3269, 0.2763, 0.6837], ["Mg", 0.3355, 0.6047, 0.8124], ["O", 0.3638, 1.0, 0.9521], ["O", 0.2461, 0.0643, 0.8788], ["Al", 0.2525, 0.5913, 0.5611], ["O", 0.4566, 0.4311, 0.5673], ["O", 0.1192, 0.039, 0.5804], ["Mg", 0.4278, 0.1442, 0.6857], ["O", 0.5914, 0.3195, 0.7882], ["Al", 0.5282, 0.6145, 0.744], ["Al", 0.8532, 0.4043, 0.5283], ["O", 0.4161, 0.3396, 0.4757], ["Mg", 0.0843, 0.7094, 0.6128]]}, "structure_after_r2scan": {"lattice_angstrom": [[13.113, 0.0, 0.0], [0.0, 13.113, 0.0], [0.0, 0.0, 34.908]], "sites_fractional": [["In", 0.0292, 0.0038, 0.4727], ["In", 0.2537, 0.2742, 0.4685], ["In", 0.9428, 0.4996, 0.4624], ["In", 0.2657, 0.7538, 0.4955], ["In", 0.5276, 0.0289, 0.4596], ["In", 0.7384, 0.2519, 0.4691], ["In", 0.4715, 0.4672, 0.4541], ["In", 0.758, 0.7711, 0.4781], ["Sb", 0.108, 0.3852, 0.426], ["Sb", 0.3608, 0.1263, 0.4216], ["Sb", 0.1458, 0.8663, 0.4286], ["Sb", 0.3584, 0.6343, 0.429], ["Sb", 0.63, 0.3711, 0.4145], ["Sb", 0.8761, 0.1178, 0.4283], ["Sb", 0.6354, 0.8768, 0.4223], ["Sb", 0.8615, 0.6517, 0.4169], ["In", 0.9963, 0.2452, 0.3781], ["In", 0.2459, 0.9928, 0.3752], ["In", 0.0117, 0.7593, 0.3764], ["In", 0.2429, 0.5015, 0.3776], ["In", 0.4936, 0.2439, 0.3746], ["In", 0.7569, 0.0045, 0.3753], ["In", 0.4969, 0.7476, 0.3784], ["In", 0.7542, 0.5069, 0.3734], ["Sb", 0.125, 0.125, 0.3287], ["Sb", 0.375, 0.375, 0.3287], ["Sb", 0.125, 0.625, 0.3287], ["Sb", 0.375, 0.875, 0.3287], ["Sb", 0.625, 0.125, 0.3287], ["Sb", 0.875, 0.375, 0.3287], ["Sb", 0.625, 0.625, 0.3287], ["Sb", 0.875, 0.875, 0.3287], ["In", 0.0, 0.0, 0.2817], ["In", 0.25, 0.25, 0.2817], ["In", 0.0, 0.5, 0.2817], ["In", 0.25, 0.75, 0.2817], ["In", 0.5, 0.0, 0.2817], ["In", 0.75, 0.25, 0.2817], ["In", 0.5, 0.5, 0.2817], ["In", 0.75, 0.75, 0.2817], ["Sb", 0.125, 0.375, 0.2348], ["Sb", 0.375, 0.125, 0.2348], ["Sb", 0.125, 0.875, 0.2348], ["Sb", 0.375, 0.625, 0.2348], ["Sb", 0.625, 0.375, 0.2348], ["Sb", 0.875, 0.125, 0.2348], ["Sb", 0.625, 0.875, 0.2348], ["Sb", 0.875, 0.625, 0.2348], ["In", 0.0, 0.25, 0.1878], ["In", 0.25, 0.0, 0.1878], ["In", 0.0, 0.75, 0.1878], ["In", 0.25, 0.5, 0.1878], ["In", 0.5, 0.25, 0.1878], ["In", 0.75, 0.0, 0.1878], ["In", 0.5, 0.75, 0.1878], ["In", 0.75, 0.5, 0.1878], ["Sb", 0.125, 0.125, 0.1409], ["Sb", 0.375, 0.375, 0.1409], ["Sb", 0.125, 0.625, 0.1409], ["Sb", 0.375, 0.875, 0.1409], ["Sb", 0.625, 0.125, 0.1409], ["Sb", 0.875, 0.375, 0.1409], ["Sb", 0.625, 0.625, 0.1409], ["Sb", 0.875, 0.875, 0.1409], ["In", 0.9934, 0.0066, 0.0919], ["In", 0.2493, 0.2497, 0.0957], ["In", 0.0059, 0.4963, 0.0958], ["In", 0.2554, 0.7477, 0.0913], ["In", 0.5088, 0.9933, 0.0929], ["In", 0.7516, 0.2444, 0.0928], ["In", 0.4985, 0.4981, 0.0927], ["In", 0.7512, 0.7539, 0.094], ["Sb", 0.1163, 0.3623, 0.0487], ["Sb", 0.3784, 0.126, 0.0505], ["Sb", 0.1384, 0.8915, 0.0424], ["Sb", 0.3578, 0.6014, 0.0447], ["Sb", 0.6156, 0.3626, 0.045], ["Sb", 0.8392, 0.0935, 0.0456], ["Sb", 0.6274, 0.8654, 0.0423], ["Sb", 0.8824, 0.6252, 0.049], ["In", 0.9621, 0.2411, 0.0131], ["In", 0.2691, 0.0187, 0.9944], ["In", 0.0064, 0.7566, 0.0058], ["In", 0.2487, 0.448, 0.9937], ["In", 0.4601, 0.2626, 0.9965], ["In", 0.7001, 0.9577, 0.9722], ["In", 0.5204, 0.697, 0.008], ["In", 0.7713, 0.4746, 0.0105], ["O", 0.5314, 0.7122, 0.7556], ["Mg", 0.8504, 0.6823, 0.7719], ["Al", 0.1072, 0.4407, 0.9303], ["Mg", 0.9663, 0.2184, 0.5401], ["O", 0.1863, 0.448, 0.5526], ["O", 0.8611, 0.2176, 0.7012], ["Al", 0.7966, 0.9229, 0.8988], ["Al", 0.8409, 0.3168, 0.8598], ["O", 0.408, 0.3211, 0.7543], ["O", 0.9722, 0.3715, 0.5345], ["Al", 0.469, 0.1117, 0.8398], ["O", 0.0594, 0.6814, 0.819], ["O", 0.9578, 0.6196, 0.5828], ["Mg", 0.211, 0.8945, 0.5828], ["Mg", 0.0381, 0.742, 0.7035], ["Mg", 0.301, 0.2873, 0.8043], ["O", 0.5978, 0.4329, 0.9257], ["Mg", 0.4186, 0.8131, 0.7336], ["Al", 0.7366, 0.4879, 0.7572], ["Mg", 0.0081, 0.4982, 0.8483], ["O", 0.5137, 0.5702, 0.6921], ["O", 0.5886, 0.175, 0.4792], ["Mg", 0.603, 0.1155, 0.6251], ["O", 0.4215, 0.5847, 0.9071], ["O", 0.0426, 0.8911, 0.5139], ["O", 0.2913, 0.7914, 0.922], ["O", 0.8028, 0.2029, 0.833], ["O", 0.1977, 0.3881, 0.6345], ["O", 0.4139, 0.4179, 0.6501], ["O", 0.5176, 0.921, 0.734], ["O", 0.5743, 0.2653, 0.7022], ["O", 0.8861, 0.1308, 0.5761], ["Mg", 0.6695, 0.4546, 0.5892], ["Mg", 0.6804, 0.51, 0.5084], ["Al", 0.7967, 0.6783, 0.6934], ["Al", 0.3114, 0.9136, 0.8116], ["Al", 0.8176, 0.0251, 0.5986], ["O", 0.7755, 0.7522, 0.7322], ["Al", 0.5086, 0.3, 0.5743], ["O", 0.9349, 0.2838, 0.6283], ["Al", 0.5146, 0.2419, 0.7455], ["O", 0.6523, 0.4298, 0.6415], ["O", 0.8866, 0.7591, 0.521], ["O", 0.0602, 0.969, 0.912], ["O", 0.1411, 0.3354, 0.9578], ["Mg", 0.9344, 0.7365, 0.8481], ["O", 0.728, 0.9472, 0.8556], ["Mg", 0.4188, 0.7313, 0.5967], ["Al", 0.4022, 0.8507, 0.9362], ["O", 0.4018, 0.229, 0.8431], ["O", 0.5323, 0.4149, 0.8523], ["Mg", 0.5806, 0.9164, 0.8735], ["O", 0.0524, 0.4812, 0.6712], ["Mg", 0.5003, 0.4098, 0.7906], ["O", 0.4881, 0.9635, 0.51], ["Mg", 0.716, 0.2538, 0.7148], ["Al", 0.5838, 0.9577, 0.6925], ["Al", 0.2743, 0.7555, 0.6601], ["O", 0.6368, 0.3217, 0.5624], ["O", 0.7707, 0.3629, 0.7501], ["Al", 0.3173, 0.3285, 0.6396], ["O", 0.9645, 0.3475, 0.8488], ["O", 0.7289, 0.6453, 0.512], ["Mg", 0.0124, 0.1492, 0.6136], ["O", 0.4687, 0.1182, 0.7416], ["Al", 0.4087, 0.3576, 0.8606], ["O", 0.0546, 0.4773, 0.7946], ["O", 0.3056, 0.2626, 0.5952], ["O", 0.4545, 0.2009, 0.5448], ["Al", 0.1126, 0.069, 0.8776], ["O", 0.451, 0.6494, 0.8303], ["Mg", 0.5876, 0.7487, 0.926], ["O", 0.7912, 0.5096, 0.947], ["O", 0.103, 0.2261, 0.5761], ["O", 0.9787, 0.4707, 0.9343], ["O", 0.7897, 0.4924, 0.5543], ["Mg", 0.2201, 0.1206, 0.6669], ["Mg", 0.4045, 0.9575, 0.6299], ["O", 0.8457, 0.9564, 0.9479], ["O", 0.4775, 0.8209, 0.8937], ["O", 0.3691, 0.6131, 0.5586], ["O", 0.556, 0.8031, 0.589], ["Al", 0.7251, 0.8646, 0.8159], ["O", 0.5946, 0.8244, 0.8235], ["O", 0.699, 0.0265, 0.7022], ["O", 0.9204, 0.6757, 0.6714], ["O", 0.8399, 0.2919, 0.9105], ["O", 0.0177, 0.2865, 0.7512], ["Mg", 0.8739, 0.266, 0.7566], ["O", 0.3286, 0.0858, 0.6314], ["Al", 0.1603, 0.1242, 0.5464], ["O", 0.5163, 0.0268, 0.6589], ["Mg", 0.4486, 0.4585, 0.9367], ["Mg", 0.0364, 0.7324, 0.5294], ["Al", 0.0899, 0.3066, 0.8608], ["O", 0.1052, 0.2016, 0.894], ["Al", 0.4759, 0.528, 0.5509], ["O", 0.6947, 0.932, 0.7727], ["Mg", 0.2007, 0.9198, 0.7273], ["O", 0.6878, 0.0545, 0.5811], ["O", 0.4068, 0.0171, 0.812], ["O", 0.2722, 0.5328, 0.6877], ["Al", 0.9007, 0.0765, 0.8343], ["Al", 0.4957, 0.7525, 0.8039], ["O", 0.3521, 0.423, 0.822], ["Mg", 0.852, 0.6521, 0.6213], ["O", 0.7442, 0.4095, 0.8597], ["O", 0.4552, 0.0103, 0.5807], ["O", 0.1264, 0.4274, 0.8806], ["Al", 0.2059, 0.3172, 0.5658], ["Al", 0.8142, 0.8297, 0.5544], ["Al", 0.8069, 0.9873, 0.6741], ["O", 0.8702, 0.0653, 0.8847], ["Mg", 0.5438, 0.0039, 0.7776], ["O", 0.8227, 0.7739, 0.8139], ["Mg", 0.3665, 0.7128, 0.8808], ["O", 0.0789, 0.8133, 0.5806], ["O", 0.6674, 0.0895, 0.9395], ["O", 0.807, 0.2574, 0.5233], ["Al", 0.5592, 0.1445, 0.9178], ["Mg", 0.2089, 0.8867, 0.8944], ["O", 0.7235, 0.6653, 0.6519], ["O", 0.3113, 0.8403, 0.6203], ["O", 0.8655, 0.3546, 0.9896], ["Al", 0.1718, 0.5136, 0.6515], ["O", 0.7678, 0.9193, 0.6332], ["Mg", 0.7606, 0.1614, 0.9028], ["Mg", 0.7701, 0.5618, 0.8488], ["Al", 0.3817, 0.9744, 0.5395], ["O", 0.3543, 0.3873, 0.9031], ["Mg", 0.0597, 0.3351, 0.6494], ["O", 0.2529, 0.1926, 0.7634], ["O", 0.0127, 0.1626, 0.9644], ["O", 0.8867, 0.0112, 0.789], ["O", 0.7003, 0.8558, 0.5298], ["O", 0.0626, 0.1203, 0.5099], ["O", 0.2317, 0.1323, 0.9556], ["O", 0.5326, 0.517, 0.5041], ["Mg", 0.9183, 0.6082, 0.9261], ["Al", 0.7761, 0.0216, 0.7506], ["O", 0.8924, 0.8362, 0.8866], ["O", 0.7198, 0.2073, 0.6338], ["O", 0.5862, 0.5754, 0.5728], ["O", 0.1417, 0.7256, 0.6627], ["O", 0.4914, 0.0608, 0.8864], ["O", 0.0568, 0.8641, 0.7342], ["Al", 0.1018, 0.3614, 0.7765], ["O", 0.2976, 0.8122, 0.7044], ["Mg", 0.6651, 0.7999, 0.6322], ["O", 0.4959, 0.2247, 0.6168], ["O", 0.9769, 0.7416, 0.9491], ["O", 0.889, 0.9278, 0.5723], ["O", 0.2859, 0.035, 0.7054], ["Al", 0.0787, 0.6026, 0.7788], ["Mg", 0.9484, 0.0548, 0.9353], ["Al", 0.1283, 0.2088, 0.9454], ["Al", 0.2704, 0.5166, 0.7379], ["Al", 0.0208, 0.9258, 0.5619], ["Mg", 0.6522, 0.5447, 0.6719], ["O", 0.9894, 0.6356, 0.7433], ["O", 0.0534, 0.072, 0.7431], ["O", 0.2084, 0.6005, 0.7683], ["O", 0.2142, 0.3912, 0.7458], ["Mg", 0.9458, 0.5397, 0.7015], ["O", 0.0892, 0.7792, 0.884], ["O", 0.227, 0.2425, 0.5235], ["Mg", 0.5235, 0.5672, 0.8671], ["O", 0.8723, 0.9699, 0.7178], ["O", 0.1782, 0.5865, 0.6079], ["Mg", 0.5903, 0.9446, 0.5579], ["Mg", 0.6397, 0.7074, 0.5568], ["Mg", 0.7412, 0.2058, 0.5725], ["O", 0.3901, 0.8237, 0.7886], ["Mg", 0.2781, 0.5188, 0.8958], ["O", 0.6784, 0.8698, 0.921], ["Al", 0.0025, 0.8396, 0.9134], ["O", 0.8004, 0.4283, 0.4816], ["Al", 0.8523, 0.6256, 0.542], ["Al", 0.9787, 0.9654, 0.7485], ["Mg", 0.0357, 0.4965, 0.5525], ["Al", 0.4841, 0.2363, 0.4993], ["O", 0.619, 0.6323, 0.966], ["Mg", 0.012, 0.1794, 0.7098], ["Al", 0.3771, 0.1406, 0.5876], ["O", 0.2873, 0.0674, 0.5512], ["Mg", 0.1352, 0.1084, 0.7865], ["O", 0.6595, 0.6108, 0.8875], ["O", 0.2481, 0.6243, 0.8565], ["Mg", 0.5487, 0.3354, 0.655], ["O", 0.9071, 0.5968, 0.8705], ["O", 0.174, 0.6594, 0.5296], ["O", 0.7942, 0.5577, 0.7939], ["O", 0.601, 0.5016, 0.7625], ["O", 0.0905, 0.1858, 0.6631], ["Mg", 0.3343, 0.0676, 0.7577], ["O", 0.8795, 0.0734, 0.645], ["O", 0.4928, 0.802, 0.9674], ["O", 0.3061, 0.8613, 0.5371], ["O", 0.1991, 0.5278, 0.9456], ["O", 0.0391, 0.0846, 0.8351], ["Al", 0.6304, 0.3678, 0.8825], ["O", 0.7832, 0.5489, 0.7119], ["Al", 0.6663, 0.5472, 0.9322], ["O", 0.6281, 0.2354, 0.8894], ["O", 0.9626, 0.5797, 0.5126], ["O", 0.3703, 0.6626, 0.6441], ["O", 0.4587, 0.1895, 0.9448], ["O", 0.7791, 0.7204, 0.5809], ["O", 0.2271, 0.9775, 0.7808], ["Mg", 0.3439, 0.0912, 0.9175], ["O", 0.2483, 0.8299, 0.8431], ["O", 0.6123, 0.8328, 0.6811], ["O", 0.1514, 0.2893, 0.8169], ["O", 0.3934, 0.5386, 0.7572], ["O", 0.748, 0.1527, 0.7616], ["O", 0.3984, 0.4041, 0.9855], ["Al", 0.8708, 0.3933, 0.9417], ["Al", 0.844, 0.2108, 0.6508], ["Al", 0.1631, 0.7246, 0.8478], ["Al", 0.2943, 0.2859, 0.7305], ["Al", 0.6801, 0.1923, 0.8029], ["Al", 0.4007, 0.5455, 0.6658], ["O", 0.591, 0.1006, 0.8181], ["Mg", 0.6414, 0.8113, 0.7365], ["O", 0.3133, 0.2485, 0.6826], ["Mg", 0.3257, 0.5733, 0.8102], ["O", 0.366, 0.9729, 0.9516], ["O", 0.2393, 0.0314, 0.8786], ["Al", 0.2388, 0.5721, 0.5625], ["O", 0.4414, 0.4097, 0.5666], ["O", 0.1041, 0.0201, 0.5794], ["Mg", 0.4116, 0.1116, 0.6848], ["O", 0.5898, 0.2812, 0.7853], ["Al", 0.5123, 0.5836, 0.7417], ["Al", 0.8436, 0.388, 0.528], ["O", 0.4105, 0.3269, 0.4758], ["Mg", 0.0734, 0.6938, 0.614]]}, "definitions": "The barrier for holes is the channel's valence edge less the insulator's, and that for electrons is the insulator's conduction edge less the channel's. By our own rule, the glass's valence edge passes over one filled level for every 20 anions, which in oxides usually puts it 0.2 to 0.7 eV under the highest, and with nitrogen can put it further. Its conduction edge passes over up to as many empty levels that are spread over fewer than ten atoms.", "notes_on_the_results": {"caveats": ["The channel has next to no gap in this calculation, and any that the real one has would lower the barrier for electrons."]}, "run_times": ["r²SCAN and HSE06 on the channel's crystal in our DFT code (8 atoms): 59 s on 16 vCPUs (AMD EPYC).", "melt, quench and vibrations of the glass with PET-MAD, 6 runs (126 atoms): 1,269 to 2,663 s each on 4 vCPUs (AMD EPYC, Intel Xeon).", "r²SCAN relaxation of the glass in our DFT code, 6 runs (126 atoms): 90 to 244 s each on 16 vCPUs (AMD EPYC, Intel Xeon).", "levels of the glass in our DFT code, once with HSE06 and twice with dielectric-dependent PBE0, 6 runs (126 atoms): 185 to 324 s each on 16 vCPUs (AMD EPYC).", "melt and quench of the insulator on the channel with PET-MAD, 10 runs (325 atoms): 1,461 to 1,950 s each on 16 vCPUs (AMD EPYC, Intel Xeon).", "r²SCAN relaxation of the stack in our DFT code, 10 runs (325 atoms): 533 to 890 s each on 16 vCPUs (AMD EPYC, Intel Xeon)."]}